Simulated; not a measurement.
{"formula": "C4H8Cl2GeO2", "space_group": "C2/c", "property": "electronic permittivity and Born charges", "method": {"name": "HSE06 perturbation theory, with the ions held, on the structure from r²SCAN+rVV10", "program": "dft", "known_error": "In our tests of HSE06 on 19 crystals without moments, the electronic permittivity was typically 2% from the measured one, and at worst 35% too low, but no tested crystal was molecular or hydrogen-bonded."}, "notes": ["The indices and the reflectance, at normal incidence, hold well below the gap and above the vibrations, and the polarisability is by Clausius and Mossotti's relation. A single permittivity is a mean over directions, and the single index and the reflectance follow from the mean electronic permittivity. The principal indices are listed lowest first, and the birefringence is their spread.", "Tensors have x along a and y in the plane of a and b, and a Born tensor is that of the atom at its site's listed position, with a row for each direction of the field. An element's sites are numbered in the structure's order.", "The structure's stability wasn't tested in HSE06.", "The remaining notes are on the crystal's structure and ground state.", "The gap in r²SCAN+rVV10 is typically 20 to 30% too narrow, by our tests."], "caution": "Some of these results are doubtful; see the notes after them.", "values": {"electronic_permittivity": 2.85, "refractive_index": 1.69, "principal_refractive_indices": [1.674, 1.676, 1.715], "birefringence": 0.041, "reflectance_below_the_gap": 0.066, "electronic_polarisability_Å3_per_formula_unit": 17.0, "electronic_permittivity_tensor": [[2.81, 0, -0.04], [0, 2.81, 0], [-0.04, 0, 2.93]], "born_charges_e": [{"site": "Ge", "mean": 2.53, "tensor": [[2.89, 0, -0.04], [0, 1.77, 0], [-0.12, 0, 2.93]]}, {"site": "H1", "mean": 0.0, "tensor": [[0.06, -0.06, 0], [-0.01, 0.07, 0.05], [-0.05, -0.1, -0.14]]}, {"site": "H2", "mean": 0.01, "tensor": [[0.05, -0.08, 0.02], [-0.05, 0.04, 0.06], [0, -0.06, -0.06]]}, {"site": "H3", "mean": 0.06, "tensor": [[0.04, 0.02, 0.04], [0.12, 0, -0.04], [0.04, 0, 0.13]]}, {"site": "H4", "mean": 0.05, "tensor": [[0.02, 0.04, 0.07], [0.14, 0.04, -0.04], [0.04, -0.01, 0.09]]}, {"site": "C1", "mean": 0.49, "tensor": [[0.3, 0.55, -0.16], [0.34, 0.71, -0.22], [-0.04, -0.15, 0.45]]}, {"site": "C2", "mean": 0.51, "tensor": [[0.39, 0.54, -0.16], [0.38, 0.79, -0.27], [-0.06, -0.17, 0.37]]}, {"site": "O", "mean": -1.26, "tensor": [[-1.83, -0.12, 0.13], [0.03, -1.33, 0.01], [0.08, 0.01, -0.62]]}, {"site": "Cl", "mean": -1.12, "tensor": [[-0.49, 0.03, 0.09], [-0.01, -1.19, -0.41], [0.05, -0.78, -1.69]]}]}, "structure": {"cell": {"a": 7.521, "b": 11.63, "c": 8.576, "beta": 96.42}, "sites": [["Ge", "4e", 0, 0.0234, 0.25], ["H", "8f", 0.1211, 0.3599, 0.9066], ["H", "8f", 0.1205, 0.4313, 0.4075], ["H", "8f", 0.1636, 0.2899, 0.7294], ["H", "8f", 0.1636, 0.3603, 0.2314], ["C", "8f", 0.0984, 0.3631, 0.7784], ["C", "8f", 0.0984, 0.434, 0.2791], ["O", "8f", 0.1817, 0.4645, 0.7239], ["Cl", "8f", 0.0173, 0.1592, 0.4465]], "relaxed_in": "r²SCAN+rVV10", "starting_structure": "a measured one from the Crystallography Open Database"}, "ground_state": {"method": "r²SCAN+rVV10", "program": "dft", "energy_above_hull_meV_per_atom": 179, "magnetic_order": "none"}, "notes_on_the_results": {"notes": ["Those differ slightly, which adds to the error of any difference between the runs, and can by itself fail a check.", "The field's k-mesh was a little too coarse. So HSE06's response is corrected by two thirds of the change that r²SCAN shows from that mesh to a converged one, since HSE06's electronic permittivity changed by about that share in our tests. Uncorrected, the mean electronic permittivity is 2.83."]}, "run_times": {"this_property": ["HSE06 single point (34 atoms, 8 k-points): 9 s on 16 vCPUs (AMD EPYC).", "HSE06 DFPT permittivity and Born charges with their ground state (34 atoms, 8 k-points): 10 min on 16 vCPUs (AMD EPYC).", "r²SCAN DFPT permittivity and Born charges with their ground state (34 atoms, 8 k-points): 34 s on 16 vCPUs (AMD EPYC).", "r²SCAN DFPT permittivity and Born charges with their ground state (34 atoms, 24 k-points, further k-points of its own for the field's response): 11 s on 16 vCPUs (AMD EPYC).", "Together these used 3.0 vCPU-hours."]}}